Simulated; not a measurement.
{"formula": "KSrPO4", "space_group": "Pnma", "property": "orbital make-up of the electronic states", "method": {"name": "r²SCAN, with Löwdin's projections of the states", "program": "our DFT code", "known_error": "In our tests on 61 crystals, our DFT code and VASP agreed within 0.05 eV on a centre and 1 point on a share nine times in ten, but another choice of orbitals often changes a share by 10 to 60% of itself, and typically moves a centre by 0.1 eV, or by 0.3 for an early metal's d and 0.7 for a metal's p."}, "notes": ["Our DFT code projects the states on free atoms' orbitals, made orthogonal by Löwdin's method, and our own script averages over energy, so counts and shares are approximate.", "A shell's centre is the mean energy of the middle 80% of its filled states, over all its element's atoms, and its marks are the means around their 10% and 90% points. Its count includes its share of the bonds, so a formally empty shell has one too.", "What a shell has below the lowest energy that is counted, as in the 2s bands of N, O and F, is left out, so its count can be short.", "Energies are from the valence-band top, and states are counted down to −12 eV, or −17 for K 3p. A shell may have gaps between its marks, so its centre is a mean and needn't be a level. Weight in a distant band can pull a mark far out, and the centre too.", "The shares of the highest filled and the lowest empty state are means over any states that are degenerate with them. Those within 0.3 eV can differ, since a flatter band nearby can outweigh that state.", "The empty d shell of Sr is projected on for the shares, and not for the counts.", "The d shell of Sr is wide enough to take in part of the neighbours' states, so its weight in the filled states can be too high.", "The remaining notes are on the crystal's structure and ground state.", "The gap in r²SCAN is typically 20 to 30% too narrow, by our tests."], "caution": "Some of these results are doubtful; see the notes after them.", "structure": {"cell": {"a": 7.347, "b": 5.549, "c": 9.631}, "sites": [["K", "4c", 0.1571, 0.25, 0.085], ["Sr", "4c", 0.4964, 0.25, 0.8035], ["P", "4c", 0.2279, 0.25, 0.4173], ["O", "4c", 0.0184, 0.25, 0.4237], ["O", "4c", 0.3059, 0.25, 0.5671], ["O", "8d", 0.207, 0.5215, 0.8402]], "relaxed_in": "r²SCAN", "starting_structure": "a measured one from the Crystallography Open Database"}, "values": {"filled_shells": {"K 3p": {"electrons_per_atom": 6.0, "centre_eV": -11.37, "lower_mark_eV": -11.5, "upper_mark_eV": -11.3}, "P 3p": {"electrons_per_atom": 1.1, "centre_eV": -4.56, "lower_mark_eV": -4.9, "upper_mark_eV": -3.2}, "O 2p": {"electrons_per_atom": 5.1, "centre_eV": -2.23, "lower_mark_eV": -5.2, "upper_mark_eV": -0.3}}, "shares_within_0.3_eV_of_the_valence_band_top_percent": {"O 2p": 98, "Sr 4d": 1, "the rest": 1}, "shares_within_0.3_eV_of_the_conduction_band_bottom_percent": {"Sr 4d": 11, "O 2p": 2, "P 3p": 1, "the rest": 86}, "shares_of_the_highest_filled_state_percent": {"O 2p": 98, "the rest": 1}, "shares_of_the_lowest_empty_state_percent": {"Sr 4d": 10, "P 3p": 1, "O 2p": 1, "the rest": 89}}, "ground_state": {"method": "r²SCAN", "program": "our DFT code", "energy_above_hull_meV_per_atom": 0, "magnetic_order": "none"}, "notes_on_the_results": {"notes": ["The highest energy at which K 3p holds most of the states is −11.28 eV, and the next band begins 4.00 eV above that.", "The rest of the states lies in shells that aren't named, such as most elements' outer s, or in no orbital, as between the atoms. At the conduction-band bottom it is so large that the named shells are a poor description. Most metals' empty p shells aren't projected on, so their neighbours' counts and shares take in part of that weight."]}, "run_times": {"this_property": ["Our DFT code, r²SCAN single point with density of states, 2 runs (28 atoms, 60 k-points, 480-point k-mesh for the density of states): 44 to 48 s each on 16 vCPUs (AMD EPYC).", "Of these, the runs added for the analysis of the shells (methods run: r²SCAN) used 13 vCPU-minutes.", "Of these, the runs added for the analysis of the band edges (methods run: r²SCAN) used 12 vCPU-minutes.", "A calculation may also rest on runs that weren't added for it."]}}